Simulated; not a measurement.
{"formula": "Zr11Ni4Zn9", "space_group": "Cmmm", "property": "plasma frequency and Fermi velocity", "method": {"name": "r²SCAN", "program": "The DFT code and BoltzTraP2 26.3.1", "known_error": "In our tests on 28 metals, its plasma frequencies missed the measured ones by 13% in the median and were mostly too high, most of all in the magnets Fe and FeSn, at 1.7 and 2.6 times the measured."}, "notes": ["BoltzTraP2 interpolated the bands from 624 irreducible k-points. The sums over the Fermi surface are at 300 K, without spin–orbit coupling. The plasma frequency is Drude's, unscreened. All electrons are taken to have one mean free path λ, which isn't calculated. Correlations that make electrons heavier are left out.", "These are the figures of the magnetic order that is given, and can change much with that order.", "The remaining notes are on the crystal's structure and ground state.", "r²SCAN can give a metal moments that are too large, or that the real one lacks, and can choose the wrong order."], "caution": "The crystal's structure or ground state is in some doubt; see the notes after the results.", "values": {"plasma_frequency_eV": 2.14, "rms_fermi_velocity_1e5_m_per_s": 2.21, "resistivity_times_mean_free_path_1e-16_ohm_m2": 26.4, "lowest_plasma_frequency_eV": 1.33, "highest_plasma_frequency_eV": 3.07, "resistivity_times_mean_free_path_along_best_axis_1e-16_ohm_m2": 14.0, "resistivity_times_mean_free_path_along_worst_axis_1e-16_ohm_m2": 57.0, "spin_polarisation_of_current_percent": 8}, "structure": {"cell": {"a": 12.948, "b": 19.645, "c": 3.296}, "sites": [["Zr", "2a", 0, 0, 0], ["Zr", "4g", 0.3022, 0, 0], ["Zr", "4i", 0, 0.1652, 0], ["Zr", "4i", 0, 0.3695, 0], ["Zr", "8p", 0.2386, 0.1707, 0], ["Ni", "8q", 0.1526, 0.3998, 0.5], ["Zn", "2c", 0.5, 0, 0.5], ["Zn", "8q", 0.1041, 0.2652, 0.5], ["Zn", "8q", 0.1436, 0.07, 0.5]], "relaxed_in": "r²SCAN", "starting_structure": "a calculated one from the Alexandria database"}, "ground_state": {"method": "r²SCAN", "program": "dft", "energy_above_hull_meV_per_atom": 5, "magnetic_order": "ferromagnetic", "kind_of_order_is_decided_in_this_method": false}, "notes_on_the_results": {"notes": ["The plasma frequency is 3.07 eV along c, 1.58 along a and 1.33 along b, with a root mean square of 2.14.", "The resistivity times λ is 14.0 × 10⁻¹⁶ Ω m² along c, 40.5 along a and 57.0 along b, with a harmonic mean of 26.4.", "The mean plasma frequency is 1.57 eV for the majority spin and 1.45 eV for the minority spin, which add in squares. In these sums the two spins have 0.29 and 0.33 states per eV and atom, with root-mean-square velocities of 2.37 and 2.05 × 10⁵ m/s. With one relaxation time, the current's spin polarisation is 8%, in favour of the majority spin.", "The remaining notes are on the crystal's structure and ground state.", "The magnetic order is undecided, since the lowest states are too close to rank with confidence."]}, "run_times": {"this_property": ["r²SCAN single point with band energies, 8 runs (24 atoms, 256 k-points, spin-polarised): from 54 s (bands at 36 k-points) to 8.6 min (bands at 320 k-points) on 16 vCPUs, summing to 26 min.", "BoltzTraP2, band interpolation and Boltzmann transport, 4 runs (24 atoms): from 4 s (31 bands, 99 irreducible k-points) to 8 s (30 bands, 228 irreducible k-points) on 4 vCPUs (Intel Xeon), summing to 24 s.", "Together these used 6.9 vCPU-hours."]}}